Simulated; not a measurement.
{"formula": "MnZrTe3", "space_group": "P2_1/m", "property": "relaxed structure and formation energy", "method": {"name": "r²SCAN+rVV10", "program": "dft"}, "notes": ["A learned potential took the relaxation's first steps, and DFT finished it. No distortion of lower symmetry was looked for, except any that an order of spins or orbitals brings, so the crystal may be unstable against one.", "The values with spin–orbit coupling rest on a further run, with no atom moved and the spins started along c. All the others leave it out.", "The hull is built from a list of measured and predicted phases of these elements, in the same method. Most of those were relaxed by a learned potential and then loosely by DFT, which in a few left the potential's cell as it was.", "In our tests the cohesive energies of 22 transition metals missed by 0.4 eV per atom on average, and a compound carries its elements' errors in proportion.", "A label such as Te1 counts that element's sites, in the structure's order.", "The formation energy is relative to antiferromagnetic δ-Mn (lower in r²SCAN+rVV10 than its usual form), ω-Zr (lower in r²SCAN+rVV10 than its usual form) and trigonal Te.", "Our list of phases has no other structure of this formula, so none was compared.", "Its gap is called direct or indirect in the zone of the magnetic cell, which is twice as large as the crystal's primitive cell and folds its bands.", "Its band edges weren't searched for again with spin–orbit coupling, so its gap with that may be too wide. Its two gaps alone don't show whether spin–orbit coupling has inverted the bands.", "r²SCAN+rVV10 can choose the wrong magnetic order, or give one to a crystal that really has none."], "caution": "Some of these results are doubtful; see the notes after them.", "values": {"formation_energy_eV_per_atom": -0.775, "energy_above_hull_meV_per_atom": 86, "cohesive_energy_eV_per_atom": 4.17, "band_gap_eV": 0.21, "gap_is_direct": false, "least_direct_gap_eV": 0.26, "density_g_per_cm3": 6.58, "volume_Å3_per_atom": 26.72, "magnetic_order": "antiferromagnetic", "kind_of_order_is_decided_in_this_method": true, "net_moment_μB_per_formula_unit": 0.0, "formation_energy_with_spin_orbit_eV_per_atom": -0.767, "band_gap_with_spin_orbit_eV": 0.09, "dimensions_of_bonding": 3, "is_polar": false, "nearest_neighbours_Å": {"Mn–Te": 2.8, "Zr–Te": 2.97}, "neighbours": {"Mn": "6 Te (1 at 2.80, 3 at 2.86 and 2 at 2.89 Å) [MnTe₆ octahedron, angles 79 to 105°]", "Zr": "8 Te at 2.97 to 3.10 Å", "Te1": "3 Mn at 2.86 Å, 2 Zr at 3.08 Å and 1 Te at 3.45 Å", "Te2": "1 Mn at 2.80 Å, 3 Zr (2 at 2.97 and 1 at 3.10 Å) and 3 Te (1 at 3.45 and 2 at 3.54 Å)", "Te3": "2 Mn at 2.89 Å, 3 Zr (2 at 3.02 and 1 at 3.07 Å) and 2 Te at 3.46 Å"}, "shortest_distances_of_other_pairs_Å": {"Mn–Mn": 3.82, "Mn–Zr": 3.97}, "lowest_mixture_of_other_formulas": [{"formula": "ZrTe2", "space_group": "P-3m1", "share_of_atoms": 0.6, "formation_energy_eV_per_atom": -1.057, "structure_is_from": "the Materials Project"}, {"formula": "MnTe", "space_group": "P4/nmm", "share_of_atoms": 0.4, "formation_energy_eV_per_atom": -0.568, "structure_is_from": "our own calculations"}], "energy_above_that_mixture_meV_per_atom": 86}, "structure": {"cell": {"a": 8.147, "b": 4.012, "c": 8.221, "beta": 96.16}, "sites": [["Mn", "2e", 0.1325, 0.25, 0.1629], ["Zr", "2e", 0.6196, 0.25, 0.2661], ["Te", "2e", 0.1133, 0.25, 0.8137], ["Te", "2e", 0.3201, 0.25, 0.4683], ["Te", "2e", 0.6234, 0.25, 0.8926]], "relaxed_in": "r²SCAN+rVV10", "before_relaxation": {"source": "a calculated one from the Alexandria database", "space_group": "P2_1/m", "cell": {"a": 8.199, "b": 3.994, "c": 8.301, "beta": 94.79}, "sites": [["Mn", "2e", 0.1366, 0.25, 0.1736], ["Zr", "2e", 0.6197, 0.25, 0.2641], ["Te", "2e", 0.116, 0.25, 0.8255], ["Te", "2e", 0.3191, 0.25, 0.4702], ["Te", "2e", 0.6239, 0.25, 0.8919]]}}, "notes_on_the_results": {"notes": ["Through its 6 Te, Mn shares a face with 1 Zr, edges with 4 Mn and 3 Zr, and corners with 6 Zr. Through its 8 Te, Zr shares faces with 1 Mn and 2 Zr, edges with 3 Mn and 4 Zr, and corners with 6 Mn.", "The MnTe in the mixture lies 12 meV per atom below its usual form, which is in space group P6_3/mmc (COD 1537607).", "Calculated moments can open a gap as narrow as this crystal's in one that is really a metal, as r²SCAN's do in TaSe₂, though a real gap may also be wider."], "on_the_method": {"known_error": "On compounds with a large volume per atom in our tests, it missed measured formation enthalpies by 0.06 eV per atom and volumes by 1.7% on average. Its competing phases and elements may have used any of our builds. Put on one zero, their energies agreed within 0.13 meV per atom in nine of ten, but about one magnetic run in fifty ended in another state."}}, "run_times": {"relaxation_and_ground_state": ["The learned potential PET-OMat, first guess at the structure, which DFT may not use (10 atoms): 11 s on 4 vCPUs (Intel Xeon).", "r²SCAN+rVV10 single point (10 atoms, 36 k-points, spin-polarised): 13 s on 4 vCPUs (AMD EPYC).", "r²SCAN+rVV10 relaxation (10 atoms, 150 k-points, spin-polarised, 6 steps): 28 s on 16 vCPUs (AMD EPYC).", "r²SCAN+rVV10 single point, 13 runs (spin-polarised): from 10 s (10 atoms, 160 k-points, light settings) to 40 s (20 atoms, 162 k-points) on 16 vCPUs (AMD EPYC), summing to 4.3 min.", "r²SCAN+rVV10 relaxation (20 atoms, 48 k-points, spin-polarised, 7 steps): 32 s on 16 vCPUs (AMD EPYC).", "r²SCAN+rVV10 single point with band energies, 4 runs (20 atoms, spin-polarised): from 17 s (24 k-points, bands at 13 k-points) to 83 s (162 k-points, bands at 96 k-points) on 16 vCPUs (AMD EPYC), summing to 3.5 min.", "r²SCAN+rVV10+SOC single point with band energies (20 atoms, 24 k-points, bands at 13 k-points): 52 s on 16 vCPUs (AMD EPYC).", "Together these used 2.6 vCPU-hours."]}}